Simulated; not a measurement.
{"formula": "Cu3Mn(PO4)4", "space_group": "Pm", "property": "band gap", "method": {"name": "HSE06, without phonons or spin–orbit coupling", "program": "dft", "known_error": "In our tests on 44 magnetic insulators of 3d metals, HSE06 missed the measured gap, mostly an edge of absorption, by 0.7 eV on average, and was usually too wide."}, "notes": ["HSE06 can hold up moments and open a false gap in a compound that is really a metal, as many with one d electron or a mixed valence are.", "The remaining notes are on the crystal's structure and ground state.", "r²SCAN binds monovalent Cu in oxides too weakly against divalent Cu and the metal, by about 0.1 eV for each Cu atom in our test against measurement. So it makes Cu₂O unstable against CuO and Cu, though the real one is stable.", "r²SCAN+U can choose the wrong magnetic order, or give one to a crystal that really has none."], "caution": "The crystal's structure or ground state is in some doubt; see the notes after the results.", "values": {"band_gap_eV": 1.03, "gap_type": "direct", "valence_top_at": "Γ", "conduction_bottom_at": "Γ", "least_direct_gap_eV": 1.03, "sizes_of_the_largest_moments_within_atomic_spheres_μB": {"Mn": 3.28}}, "structure": {"cell": {"a": 5.135, "b": 5.955, "c": 9.879, "beta": 92.03}, "sites": [["Cu", "1a", 0, 0, 0], ["Cu", "1a", 0.2352, 0, 0.4997], ["Cu", "1b", 0.5006, 0.5, 0.8755], ["Mn", "1b", 0.7923, 0.5, 0.3861], ["P", "1a", 0.4185, 0, 0.8026], ["P", "1a", 0.8101, 0, 0.2947], ["P", "1b", 0.3229, 0.5, 0.576], ["P", "1b", 0.9384, 0.5, 0.076], ["O", "1a", 0.1066, 0, 0.3264], ["O", "1a", 0.1262, 0, 0.8283], ["O", "1a", 0.4498, 0, 0.6481], ["O", "1a", 0.7798, 0, 0.1393], ["O", "1b", 0.2786, 0.5, 0.7287], ["O", "1b", 0.6129, 0.5, 0.5513], ["O", "1b", 0.6419, 0.5, 0.0485], ["O", "1b", 0.9868, 0.5, 0.2297], ["O", "2c", 0.0776, 0.3009, 0.0096], ["O", "2c", 0.167, 0.3048, 0.5061], ["O", "2c", 0.5695, 0.1983, 0.8677], ["O", "2c", 0.673, 0.2023, 0.356]], "relaxed_in": "r²SCAN+U (U = 1.7 eV on Mn)", "starting_structure": "a calculated one from the Alexandria database"}, "ground_state": {"method": "r²SCAN+U", "program": "dft", "energy_above_hull_meV_per_atom": 70, "band_gap_eV": 0.0, "magnetic_order": "ferromagnetic", "kind_of_order_is_decided_in_this_method": false}, "notes_on_the_results": {"notes": ["Both edges belong to the majority spin.", "The structure was relaxed as a metal's, since r²SCAN+U leaves it no gap.", "The remaining notes are on the crystal's structure and ground state.", "The magnetic order is undecided, since the lowest states are too close to rank with confidence.", "The crystal comes out as a metal with its U, which suits insulators: a U favours moments, and an order of charges or orbitals that would open a gap can be missed."]}, "run_times": {"this_property": ["HSE06 single point with band energies, 2 runs (24 atoms, 60 k-points, spin-polarised): 2.7 min (bands at 5 k-points) and 2.8 min (bands at 7 k-points) on 16 vCPUs (AMD EPYC)."]}}